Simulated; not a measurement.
{"material": "amorphous SiO₂/largely crystalline HfO₂ with an oxide layer of Sc", "family": "dipole layers between amorphous silica and largely crystalline hafnia", "design": {"dopant": "Sc", "codopant": null, "share": 50}, "added_cations_1e14_per_cm2": {"Sc": 7.26}, "method": "Learned potentials made this structure. NEP89 quenched the two films, and PET-MAD relaxed them, and then, with every mass set to 25 u, melted the middle of the stack at 5000 K, held it at 3200 K for 4.5 ps, cooled it to 1400 K in 9 ps and then to 100 K, and relaxed it. r²SCAN at 500 eV (PAW, Γ point, dipole correction) then relaxed it for up to 12 steps, towards 0.12 eV/Å. Atoms tagged 0 stayed where the potentials put them, and those tagged 2 moved as one body. The undoped stacks' and crystalline oxides' values were calculated beforehand in the DFT code, with the same PAW files. A threshold shift is the vacuum step of a blank, which is the same stack with a layer of HfO₂, less this stack's.", "check_against_measurements": "This method missed its check: for six elements, differences between mean shifts were 0.32 V off, where 0.25 was allowed and predicting no change gives 0.44. That supports a large change's direction, and not its size. The other quantities are unchecked. Measured with Sc alone, in other stacks: −0.05 V for a whole film of its oxide, with fixed charge taken out (Adachi et al., ECS Transactions 11(4), 157, 2007).", "limits": "There is no silicon channel, gate metal or fixed charge, and the layer was put at the interface by hand. The potentials have no explicit long-range electrostatics. PET-MAD's energies favour large dipoles more than r²SCAN's do, so it probably exaggerates differences between layers. The slab's free faces can set its gap. The melt's height is fixed by an assumed volume for each oxide, which the added thickness mostly repeats.", "note": "This is one small glass. Its step scatters from glass to glass by 0.6 to 1.2 V, depending on the layer, so only the mean of many is a prediction. A state's shares are as the DFT code divides it among the atoms, and another division would give other shares.", "zero_of_the_shifts": "The blank only adds HfO₂ to HfO₂, which should shift nothing, yet its vacuum step lies 0.26 ± 0.05 V from that of the stack with no layer, for an unknown cause. So the zero of these shifts is unsure by about that much, and those from the blank were mostly more negative than the measured ones. This layer's mean shift is negative from the blank and positive from the stack with no layer, so the calculation doesn't show which way it moves a threshold.", "threshold_shift_of_all_cells_V": {"mean": -0.062, "standard_error": 0.065, "cells": 127, "mean_from_the_stack_with_no_layer": 0.209}, "r2SCAN": {"vacuum_step_hafnia_less_silica_eV": -0.574, "slab_gap_eV": 4.421, "highest_filled_state_shares": {"Si": 0.0, "O": 0.95, "Hf": 0.04, "Sc": 0.0}, "lowest_empty_state_shares": {"Si": 0.03, "O": 0.26, "Hf": 0.01, "Sc": 0.7}, "threshold_shift_V": -1.031, "largest_force_left_eV_per_angstrom": 0.11, "dopants": {"Sc": {"effective_coordination_number": 4.92, "oxygen_bond_angstrom": 2.089, "share_of_its_oxygens_on_Si": 0.5, "share_of_its_oxygens_on_Hf": 0.53}}, "Si_O_Si_bridges": 40, "oxygens_on_one_Si": 16, "O_O_bonds": 0}, "structure_from_the_learned_potentials": {"cell_angstrom": [10.5, 10.5, 29.0], "elements": "Si Si O O Si O O Si O Si Si Si O O O O Si Si O O O O Si O O O O O Si O Si O O O O O Si O Si O Si O O O O O O O O O Si O Si Si Si Si O Si O O O O O Si Si O O O O O O Si O Hf O Hf O O O O O O O O O Hf O Hf Hf O O O O O O Hf Hf O Hf Hf O O O O O O Hf Hf O Hf Hf Hf O O Hf O Hf O O Hf O Hf O O Hf Hf O Hf O O O O O O Hf O O O O Hf O Hf O O O Sc Sc O Sc Sc O O Sc O O O Sc O O O Sc O O Sc", "tags": "01100001000110100010110101011010010101101011100000010111000111101101010122212111112121121221121211112112222111212221222222221211222111221122111111111111111111111111", "positions_angstrom": [[4.136, 7.156, 6.434], [8.251, 8.177, 12.923], [7.831, 2.687, 11.277], [8.192, 3.64, 8.752], [0.783, 10.255, 6.086], [3.46, 0.611, 9.118], [5.888, 6.121, 8.652], [3.796, 5.741, 12.493], [10.328, 5.417, 8.031], [1.398, 2.364, 6.579], [1.23, 7.497, 6.005], [0.752, 3.064, 14.412], [7.71, 7.968, 14.461], [1.045, 3.868, 6.155], [2.607, 3.29, 10.434], [9.166, 0.664, 8.951], [3.33, 0.616, 7.51], [4.938, 7.411, 9.049], [4.909, 6.525, 13.344], [4.761, 0.127, 6.971], [6.224, 3.768, 12.808], [9.851, 2.908, 15.186], [5.347, 4.935, 7.63], [2.991, 0.814, 11.803], [4.253, 4.158, 8.539], [0.179, 3.729, 12.988], [7.31, 9.97, 7.187], [1.47, 6.647, 9.888], [8.853, 6.738, 11.101], [4.71, 5.647, 6.315], [8.682, 3.636, 10.273], [0.608, 2.029, 7.96], [0.932, 1.259, 5.45], [1.028, 0.842, 10.295], [3.703, 7.352, 7.993], [4.32, 5.114, 11.087], [5.804, 9.42, 7.255], [5.308, 2.806, 10.431], [3.385, 3.854, 14.83], [8.168, 1.87, 6.805], [10.455, 1.55, 9.324], [9.794, 10.191, 6.682], [0.643, 7.883, 15.836], [5.835, 1.158, 12.414], [2.183, 9.088, 10.575], [0.265, 6.257, 5.562], [1.03, 7.616, 7.634], [5.348, 8.243, 6.187], [2.071, 10.156, 7.104], [5.714, 8.797, 8.759], [7.937, 3.423, 7.179], [10.144, 2.86, 10.274], [8.584, 0.428, 7.429], [2.554, 0.149, 10.417], [4.08, 3.831, 10.128], [2.551, 7.515, 10.745], [6.418, 3.913, 7.002], [10.377, 4.962, 6.468], [2.784, 7.264, 5.577], [4.163, 7.535, 10.43], [9.64, 7.334, 12.425], [8.809, 5.078, 11.014], [3.28, 7.752, 15.662], [0.256, 6.779, 8.799], [6.198, 2.556, 11.756], [7.447, 7.411, 11.611], [2.973, 2.084, 6.881], [9.453, 7.247, 9.655], [0.846, 8.879, 5.235], [2.57, 6.809, 12.198], [8.918, 4.305, 6.224], [2.03, 8.764, 15.878], [3.539, 0.287, 23.701], [10.159, 7.284, 22.238], [6.025, 2.035, 21.938], [8.513, 1.714, 16.254], [6.023, 5.534, 21.945], [4.616, 7.499, 20.008], [4.63, 9.136, 18.041], [4.904, 3.563, 20.053], [4.148, 2.392, 14.63], [10.02, 0.281, 20.047], [0.774, 9.033, 21.945], [7.6, 2.087, 14.366], [0.772, 5.535, 21.951], [1.318, 5.157, 19.725], [7.437, 0.245, 19.977], [2.246, 2.035, 23.33], [5.024, 7.821, 14.807], [8.788, 3.783, 23.706], [8.749, 2.04, 21.742], [1.847, 3.802, 15.381], [7.375, 7.31, 19.923], [3.502, 2.042, 21.746], [5.017, 9.702, 14.157], [10.159, 3.784, 22.235], [3.482, 2.094, 19.619], [10.16, 3.983, 20.206], [8.689, 1.96, 19.658], [3.2, 8.91, 19.436], [6.024, 9.034, 21.942], [1.995, 7.168, 19.194], [7.66, 3.698, 19.697], [3.5, 9.032, 21.749], [3.537, 3.784, 23.704], [8.746, 5.534, 21.75], [2.245, 5.533, 23.334], [0.358, 7.355, 17.773], [6.598, 5.532, 18.239], [8.518, 8.958, 19.738], [2.245, 9.033, 23.333], [0.46, 0.274, 18.162], [8.788, 0.287, 23.696], [8.786, 7.284, 23.708], [7.494, 9.033, 23.33], [9.937, 7.208, 20.073], [10.162, 0.285, 22.229], [6.347, 3.783, 23.756], [3.496, 5.534, 21.748], [7.496, 2.035, 23.326], [3.536, 7.284, 23.703], [4.912, 0.285, 22.232], [6.349, 0.286, 23.756], [1.096, 3.783, 23.762], [6.158, 3.551, 18.404], [7.494, 5.533, 23.333], [9.903, 1.998, 18.035], [5.946, 0.216, 18.518], [1.099, 0.285, 23.756], [1.096, 7.286, 23.765], [6.346, 7.285, 23.758], [4.788, 1.906, 18.038], [4.679, 0.24, 20.102], [0.211, 5.418, 18.149], [4.908, 3.784, 22.23], [8.748, 9.03, 21.748], [6.05, 7.215, 16.395], [7.744, 4.993, 14.459], [0.774, 2.036, 21.942], [4.909, 7.282, 22.232], [8.244, 9.77, 12.762], [5.939, 7.445, 18.488], [9.826, 9.083, 18.195], [2.303, 3.599, 19.192], [7.203, 9.068, 18.083], [8.583, 3.662, 13.422], [6.844, 0.177, 13.819], [7.137, 3.661, 16.543], [6.059, 3.545, 14.794], [7.539, 5.81, 16.242], [8.865, 6.995, 17.11], [2.243, 10.062, 14.983], [8.562, 5.6, 19.676], [4.528, 4.645, 15.632], [3.163, 4.478, 13.313], [9.837, 0.155, 16.296], [8.539, 8.99, 16.272], [7.284, 0.063, 15.897], [2.202, 0.454, 19.256], [7.336, 1.737, 18.057], [1.468, 2.529, 11.772], [1.877, 9.168, 17.524], [1.59, 1.855, 13.706], [3.429, 0.637, 13.829]]}, "structure_after_r2SCAN": {"cell_angstrom": [10.5, 10.5, 29.0], "elements": "Si Si O O Si O O Si O Si Si Si O O O O Si Si O O O O Si O O O O O Si O Si O O O O O Si O Si O Si O O O O O O O O O Si O Si Si Si Si O Si O O O O O Si Si O O O O O O Si O Hf O Hf O O O O O O O O O Hf O Hf Hf O O O O O O Hf Hf O Hf Hf O O O O O O Hf Hf O Hf Hf Hf O O Hf O Hf O O Hf O Hf O O Hf Hf O Hf O O O O O O Hf O O O O Hf O Hf O O O Sc Sc O Sc Sc O O Sc O O O Sc O O O Sc O O Sc", "tags": "01100001000110100010110101011010010101101011100000010111000111101101010122212111112121121221121211112112222111212221222222221211222111221122111111111111111111111111", "positions_angstrom": [[4.136, 7.156, 6.434], [8.2, 8.224, 12.732], [7.857, 2.67, 11.258], [8.192, 3.64, 8.752], [0.783, 10.255, 6.086], [3.46, 0.611, 9.118], [5.888, 6.121, 8.652], [3.742, 5.622, 12.51], [10.328, 5.417, 8.031], [1.398, 2.364, 6.579], [1.23, 7.497, 6.005], [0.689, 2.815, 14.44], [7.46, 8.049, 14.195], [1.045, 3.868, 6.155], [2.613, 3.192, 10.408], [9.166, 0.664, 8.951], [3.33, 0.616, 7.51], [4.938, 7.411, 9.049], [4.891, 6.347, 13.354], [4.761, 0.127, 6.971], [6.215, 3.595, 12.83], [9.81, 2.587, 15.223], [5.347, 4.935, 7.63], [2.995, 0.764, 11.793], [4.253, 4.158, 8.539], [0.118, 3.54, 13.044], [7.31, 9.97, 7.187], [1.461, 6.616, 9.892], [8.831, 6.723, 11.023], [4.71, 5.647, 6.315], [8.709, 3.621, 10.262], [0.608, 2.029, 7.96], [0.932, 1.259, 5.45], [1.032, 0.79, 10.274], [3.703, 7.352, 7.993], [4.28, 5.035, 11.098], [5.804, 9.42, 7.255], [5.335, 2.773, 10.388], [3.33, 3.659, 14.8], [8.168, 1.87, 6.805], [10.467, 1.533, 9.325], [9.794, 10.191, 6.682], [1.036, 7.346, 15.742], [5.927, 1.008, 12.261], [2.203, 9.042, 10.564], [0.265, 6.257, 5.562], [1.03, 7.616, 7.634], [5.348, 8.243, 6.187], [2.071, 10.156, 7.104], [5.714, 8.797, 8.759], [7.937, 3.423, 7.179], [10.166, 2.843, 10.271], [8.584, 0.428, 7.429], [2.561, 0.108, 10.407], [4.076, 3.768, 10.113], [2.557, 7.465, 10.757], [6.418, 3.913, 7.002], [10.377, 4.962, 6.468], [2.784, 7.264, 5.577], [4.166, 7.479, 10.434], [9.568, 7.314, 12.373], [8.83, 5.081, 10.945], [3.622, 7.675, 15.75], [0.256, 6.779, 8.799], [6.218, 2.453, 11.7], [7.419, 7.445, 11.428], [2.973, 2.084, 6.881], [9.452, 7.28, 9.611], [0.846, 8.879, 5.235], [2.564, 6.74, 12.205], [8.918, 4.305, 6.224], [2.223, 8.466, 15.874], [3.466, -0.052, 23.747], [10.086, 6.946, 22.284], [5.952, 1.697, 21.984], [8.414, 1.419, 16.287], [5.95, 5.196, 21.991], [4.574, 7.176, 20.014], [4.619, 8.85, 18.102], [4.849, 3.232, 20.095], [4.092, 2.203, 14.548], [9.967, -0.05, 20.074], [0.701, 8.695, 21.991], [7.545, 1.874, 14.382], [0.698, 5.197, 21.997], [1.196, 4.904, 19.751], [7.4, -0.067, 20.026], [2.173, 1.697, 23.376], [5.264, 7.702, 14.705], [8.714, 3.445, 23.752], [8.675, 1.702, 21.788], [1.809, 3.548, 15.381], [7.334, 7.015, 19.897], [3.428, 1.704, 21.792], [4.974, 9.565, 14.02], [10.086, 3.446, 22.281], [3.398, 1.792, 19.667], [10.068, 3.657, 20.233], [8.661, 1.664, 19.691], [3.163, 8.592, 19.473], [5.951, 8.696, 21.988], [1.932, 6.896, 19.176], [7.58, 3.388, 19.739], [3.426, 8.694, 21.795], [3.464, 3.446, 23.75], [8.672, 5.195, 21.795], [2.172, 5.195, 23.38], [0.402, 7.03, 17.585], [6.519, 5.237, 18.221], [8.527, 8.652, 19.773], [2.172, 8.695, 23.379], [0.413, -0.08, 18.183], [8.714, -0.051, 23.742], [8.713, 6.946, 23.754], [7.421, 8.695, 23.376], [9.872, 6.811, 20.183], [10.089, -0.053, 22.275], [6.273, 3.445, 23.802], [3.423, 5.195, 21.794], [7.423, 1.697, 23.372], [3.463, 6.945, 23.749], [4.839, -0.053, 22.277], [6.276, -0.052, 23.802], [1.023, 3.445, 23.808], [6.085, 3.241, 18.453], [7.421, 5.195, 23.379], [9.858, 1.647, 18.047], [5.9, -0.066, 18.589], [1.026, -0.053, 23.802], [1.023, 6.948, 23.811], [6.273, 6.947, 23.804], [4.717, 1.606, 18.083], [4.614, -0.062, 20.153], [0.145, 5.132, 18.137], [4.835, 3.446, 22.276], [8.675, 8.692, 21.794], [6.293, 7.082, 16.355], [7.705, 4.77, 14.52], [0.701, 1.698, 21.988], [4.836, 6.944, 22.278], [8.302, 9.803, 12.602], [5.906, 7.165, 18.491], [9.896, 8.676, 18.282], [2.223, 3.326, 19.323], [7.21, 8.804, 18.125], [8.529, 3.434, 13.454], [6.809, 0.019, 13.734], [7.076, 3.338, 16.57], [5.999, 3.317, 14.809], [7.579, 5.463, 16.334], [8.963, 6.79, 16.82], [2.233, 9.773, 14.957], [8.482, 5.27, 19.801], [4.472, 4.42, 15.632], [3.087, 4.341, 13.302], [9.638, -0.234, 16.352], [8.265, 8.716, 16.29], [7.095, -0.14, 15.893], [2.141, 0.138, 19.284], [7.284, 1.452, 18.116], [1.491, 2.458, 11.8], [1.88, 8.904, 17.474], [1.516, 1.628, 13.693], [3.351, 0.411, 13.821]]}, "run_times": ["melt and quench of 2 cells with the learned potential PET-MAD, 64 runs (164 atoms): 3,988 to 5,623 s each on 4 vCPUs (AMD EPYC).", "r²SCAN relaxation, 127 runs (164 atoms): 100 to 1,087 s each on 16 vCPUs (AMD EPYC, Intel Xeon).", "HSE06 single point, 4 runs (164 atoms): 388 to 533 s each on 16 vCPUs (AMD EPYC)."]}